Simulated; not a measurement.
{"formula": "TaSe2", "space_group": "P6_3/mmc", "property": "effective masses", "method": {"name": "r²SCAN+rVV10 without spin–orbit coupling or phonons, as the bare bands' conductivity masses, averaged over each edge's carriers at 300 K", "program": "The DFT code and BoltzTraP2 26.3.1", "known_error": "We have no test on magnets, whose masses depend strongly on the functional."}, "notes": ["A carrier's mass is the harmonic mean over directions.", "The distance to the next band is the least at one k-point, among the states within 0.1 eV of the edge.", "The masses are averaged over magnetic domains.", "Spin–orbit coupling splits a degenerate valence top, and can make the holes' density-of-states mass lighter.", "The moments are held in their order, which a real crystal may have lost at 300 K. Another order, even of nearly the same energy, can halve or double a heavy mass.", "The magnetic cell is 4 times as large as the crystal's primitive cell. That folds the bands, so the next band can be the same one, brought from another wavevector.", "The remaining notes are on the crystal's structure and ground state.", "The ground state's band edges weren't searched for again with spin–orbit coupling, so its gap with that may be too wide. The ground state's two gaps alone don't show whether spin–orbit coupling has inverted the bands.", "The magnetic orders were compared without spin–orbit coupling, which is strong on Ta, and can change which is lowest.", "r²SCAN+rVV10 can choose the wrong magnetic order, or give one to a crystal that really has none."], "caution": "Some of these results are doubtful; see the notes after them.", "structure": {"cell": {"a": 3.453, "c": 12.928}, "sites": [["Ta", "2b", 0, 0, 0.25], ["Se", "4f", "1/3", "2/3", 0.1211]], "relaxed_in": "r²SCAN+rVV10", "starting_structure": "a measured one from the Crystallography Open Database"}, "values": {"electron_mass_mₑ": 2.0, "electron_masses_by_direction_mₑ": {"in the ab plane": 1.4, "along c": 10}, "electron_density_of_states_mass_mₑ": 4.6, "effective_density_of_conduction_states_at_300_K_per_cm3": 2.5e+20, "distance_to_the_next_conduction_band_of_its_spin_eV": 0.0, "hole_mass_mₑ": 1.4, "hole_masses_by_direction_mₑ": {"in the ab plane": 1.1, "along c": 2.8}, "hole_density_of_states_mass_mₑ": 4.7, "effective_density_of_valence_states_at_300_K_per_cm3": 2.5e+20, "distance_to_the_next_valence_band_of_its_spin_eV": 0.0}, "ground_state": {"method": "r²SCAN+rVV10", "program": "dft", "energy_above_hull_meV_per_atom": 0, "magnetic_order": "antiferromagnetic"}, "notes_on_the_results": {"notes": ["Spin–orbit coupling, which is left out, takes much of r²SCAN+rVV10's gap, so the real masses may be far from these, and even several times lighter.", "Two bands of one spin meet at the valence top.", "The gap of these bands, 0.18 eV, is well under HSE06's, 0.50, but HSE06 can overstate the gaps of such compounds, so either may be the nearer.", "The real crystal may be a metal, without these band edges.", "The remaining notes are on the crystal's structure and ground state.", "Calculated moments can open a gap as narrow as this crystal's in one that is really a metal, as r²SCAN's do in TaSe₂, though a real gap may also be wider."]}, "run_times": {"this_property": ["r²SCAN+rVV10 single point with band energies, 7 runs (24 atoms, 256 k-points, spin-polarised): from 2.6 min (bands at 1 k-point) to 6.0 min (bands at 239 k-points) on 16 vCPUs, summing to 32 min.", "BoltzTraP2, band interpolation and Boltzmann transport (24 atoms, 18 bands, 655 irreducible k-points): 20 s on 4 vCPUs (AMD EPYC).", "Together these used 8.5 vCPU-hours."]}}